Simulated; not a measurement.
{"fragment": "Cu(hfac)", "formula": "CuC5HO2F6", "abbreviations": {"hfac": "hexafluoroacetylacetonate, C5HO2F6"}, "face": "Cu(111)", "about": "Part of a network of reactions for the thermal atomic layer deposition of Cu on itself. The slab was cut from the crystal at rev-vdW-DF2's lattice (a = 3.608 Å), and is 6.2 Å thick, with its lowest 50% of atoms held. In rev-vdW-DF2's tests of this slab with Cl, CO and an adatom, a finer k-mesh than the energies' moved an energy of adsorption by up to 0.02 eV (1.4%), a wider cell (where the site was the same) by 0.03 eV (2.2%), and more held layers by 0.04 eV (3.0%), where the percentages are of those energies' mean size.", "method": "Plane-wave PAW DFT. rev-vdW-DF2 made the structures and vibrations, from starts that learned potentials proposed, and r²SCAN+rVV10, optB88-vdW and RPBE are single points on those structures. optB88-vdW is close kin to rev-vdW-DF2, so their agreement shows little, and RPBE has no dispersion, so it binds large fragments too weakly. A star marks what is adsorbed. Each fragment is alone in its cell on a clean face, where a film that grows is crowded and rough. Energies are electronic, with no zero-point energy unless they say so. The slab is Cu100, with its lowest 50 atoms held, in a cell of 1.41 nm² by 27.5 Å, with a dipole correction. Its k-mesh is 2×2 shifted for structures and 3×3 shifted for energies, which are extrapolated from a Gaussian smearing of 0.2 eV. Each energy had a search for lower electronic states. rev-vdW-DF2's also tested for a magnet, and the other methods have spin only where it found one. Free molecules and solids were relaxed in rev-vdW-DF2 too, in cells and meshes of their own, and each method has one cutoff for them and the slab. Atoms count as bonded within 1.22 times the sum of their covalent radii plus 0.1 Å, and hollows of different stacking aren't told apart. Wavenumbers are with the slab held still, so by the reduced mass the stretch of a bond to one of its atoms is too low, by up to about half where that atom is much the lighter.", "search": "The learned potential PET-MAD relaxed 112 starts, which were made by docking it at random sites. It then tried 96 changes to the lowest. Another learned potential relaxed 144 more starts. DFT relaxed 4 of the proposed structures.", "known_errors": ["Against 9 binding energies of H, O and small molecules on Ru, Rh and Ir, derived from measurements, the mean absolute error was 0.33 eV (29% of the mean size) in rev-vdW-DF2, 0.49 (43%) in r²SCAN+rVV10, 0.33 (29%) in optB88-vdW and 0.29 (25%) in RPBE. In rev-vdW-DF2, all of them were too strong. RPBE's error is mostly that of NH₃ and two alkanes, which it binds too weakly or not at all. In rev-vdW-DF2, 7 differences between them of over 0.2 eV (0.61 on average) were 25% off, and 100% had the right sign. So rev-vdW-DF2 missed our pass mark (0.2 eV and 25%, with differences under 50% off and 85% right in sign). Trends between faces are barely tested. No measured case had a halogen, a precursor or a large ligand, or was on Mo or a compound.", "In all 26 whole reactions that were checked against tabulated enthalpies (of metal halides, carbonyls and RuO₄), all four methods put the way from the gaseous precursor to the film too far uphill, by a mean 1.6 to 1.9 eV a molecule (47% to 57% of the mean size). Their spread doesn't show this error, and how it's shared among the steps is unknown.", "A random 75 early fragments were searched again, about three times as hard and from another seed. In rev-vdW-DF2 that found a state over 0.1 eV lower (3% of a mean formation energy) in 6 of them, by at most 0.8 eV. The larger ones among them had had about 50 to 65 starts on PET-MAD, where later ones have 112."], "first_starts_that_became_something_else_on_PET-MAD": {"Cu(CF2C(O)CHC(CF3)O)* + F*": 2}, "formation_energy_eV": {"reaction": "Cu(solid) + 2 H2O(g) + 5 CH4(g) + 6 HF(g) → Cu(hfac)* + 14.5 H2(g)", "rev-vdW-DF2": 9.56, "r²SCAN+rVV10": 10.12, "optB88-vdW": 9.12, "RPBE": 11.77, "range": "2.65 eV, 26% of their mean size (1.00 eV without RPBE)", "signs": "agree"}, "in_rev-vdW-DF2": {"bonded": "Cu to 3 Cu", "bonds_to_the_slab_Å": {"Cu1–Cu(s)": [2.4, 2.4, 2.47]}, "own_bonds_Å": {"Cu1–O2": 2.09, "O2–C3": 1.27, "C3–C4": 1.4, "C4–C6": 1.41, "Cu1–O7": 1.94, "C6–O7": 1.26, "C6–C8": 1.55, "C8–F9": 1.35, "C8–F10": 1.35, "C8–F11": 1.35, "C3–C12": 1.54, "C12–F13": 1.36, "C12–F14": 1.35, "C12–F15": 1.36}, "bader_charge_e": -0.32, "bader_charges_e": {"Cu1": 0.45, "O2": -1.13, "C3": 0.8, "C4": -0.03, "C6": 0.85, "O7": -1.1, "C8": 1.76, "F9": -0.63, "F10": -0.62, "F11": -0.62, "C12": 1.74, "F13": -0.63, "F14": -0.63, "F15": -0.63}, "work_function_eV": {"clean": 5.04, "with_it": 5.32}, "d_band_centre_of_the_bonded_atoms_when_clean_eV": -2.45, "largest_move_of_a_slab_atom_Å": 0.12, "wavenumbers_cm-1": "12 16 19 20 41 55 66 75 88 99 113 139 152 218 241 250 253 302 332 362 443 488 489 503 555 568 649 705 714 746 786 815 924 1056 1059 1095 1122 1129 1148 1210 1275 1437 1523 1579 3157", "poses_and_their_eV_above_it_on_the_structures_mesh": [["Cu to 3 Cu", 0.0], ["Cu to 3 Cu", 0.03]], "structure_Å": "Cu1 0.00 0.00 1.87; O2 0.04 2.03 2.36; C3 0.01 2.42 3.58; C4 -0.05 1.62 4.72; H5 -0.07 2.11 5.69; C6 -0.09 0.21 4.70; O7 -0.08 -0.57 3.71; C8 -0.16 -0.53 6.06; F9 -0.17 0.30 7.12; F10 0.90 -1.35 6.19; F11 -1.28 -1.28 6.12; C12 0.03 3.95 3.75; F13 1.13 4.47 3.15; F14 0.04 4.34 5.04; F15 -1.06 4.50 3.16; Cu(s) -0.01 -1.66 0.05; Cu(s) -1.32 0.53 -0.06; Cu(s) 1.31 0.53 -0.07"}, "run_times": ["a search for a fragment's poses with the learned potential PET-MAD (115 atoms): 1,420 s on 16 vCPUs (AMD EPYC).", "relaxations with a learned potential, and not DFT (115 atoms): 61 s on one shared H100.", "rev-vdW-DF2 relaxation of a slab, 5 runs (100 to 115 atoms): 52 to 2,751 s each on 16 vCPUs (AMD EPYC, Intel Xeon).", "rev-vdW-DF2 single point on a slab, with a search for lower electronic states, 2 runs (100 atoms): 37 to 1,438 s each on 16 vCPUs (AMD EPYC, Intel Xeon).", "r²SCAN+rVV10 single point on a slab, with a search for lower electronic states, 2 runs (100 to 115 atoms): 196 to 444 s each on 16 vCPUs (AMD EPYC).", "optB88-vdW single point on a slab, with a search for lower electronic states, 2 runs (100 to 115 atoms): 122 to 139 s each on 16 vCPUs (AMD EPYC, Intel Xeon).", "RPBE single point on a slab, with a search for lower electronic states, 2 runs (100 to 115 atoms): 89 to 139 s each on 16 vCPUs (AMD EPYC, Intel Xeon).", "a run of the DFT code that needed more memory (115 atoms): 766 s on 16 vCPUs (AMD EPYC).", "rev-vdW-DF2 single point on a slab, with a search for lower electronic states (115 atoms): 457 s on 32 vCPUs (AMD EPYC).", "rev-vdW-DF2 force constants of an adsorbate by finite differences in the DFT code, 3 runs (115 atoms): 791 to 2,513 s each on 16 vCPUs (AMD EPYC, Intel Xeon)."]}